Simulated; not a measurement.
{"series": "The ions of Mo(NtBu)ₙMe, in the gas", "what_changes": "the number of NtBu ligands, n", "about": "These values are gathered from the members' own records, and the series may have further members that aren't given here. A pair of members is compared in the methods that have both. The methods disagree on it if two put it in opposite orders, each by more than any stated margin, and it's otherwise too close to tell if one is within that margin. Signs are counted likewise. A percentage is null where the mean size is within the margin. Agreement between methods doesn't show that they're right.", "quantities": [{"quantity": "the vertical ionisation energy, in eV", "methods_and_checks": ["Single points in PySCF, in a triple-zeta basis with diffuse functions (quadruple zeta for CCSD(T)), on ωB97X-D3(BJ) structures, with a shared spin–orbit shift and, unless the value is vertical, zero-point energy. A member may never have been made. The check that follows covers only the members that are marked as within it. On 24 measured vertical ionisation energies of transition metals' compounds (d⁰ and d¹⁰ halides and oxides, metallocenes and two carbonyls), ωB97M-V is off by a mean of 0.22 eV (2.3%), which passes the limit of 5% that was set beforehand, as do its trends."], "members": [{"member": "MoMe", "ωB97M-V": 7.18, "PBE0-D3(BJ)": 7.38, "r²SCAN-D4": 7.58, "B2GP-PLYP-D3(BJ)": 7.28, "CCSD(T)": 7.38}, {"member": "Mo(NtBu)Me", "note": "In the reference determinant of B2GP-PLYP-D3(BJ), Mo(NtBu)Me⁺ at the neutral's structure is a mixture of spins (⟨S²⟩ is 2.36, against 2.00 for a pure triplet), which makes B2GP-PLYP-D3(BJ) less sure.", "ωB97M-V": 7.2, "PBE0-D3(BJ)": 7.24, "r²SCAN-D4": 7.26, "B2GP-PLYP-D3(BJ)": 7.33, "CCSD(T)": 7.29}, {"member": "Mo(NtBu)2Me", "ωB97M-V": 6.94, "PBE0-D3(BJ)": 6.81, "r²SCAN-D4": 6.74, "B2GP-PLYP-D3(BJ)": 6.49}], "agreement": {"margin": 0.05, "all methods": {"on_each_member's_sign": {"agree": 3, "disagree": 0}, "on_each_pair's_order": {"agree": 2, "disagree": 0, "too_close_to_tell": 1}}, "PBE0-D3(BJ) against ωB97M-V": {"on_each_member's_sign": {"agree": 3, "disagree": 0}, "on_each_pair's_order": {"agree": 2, "disagree": 0, "too_close_to_tell": 1}, "mean_difference": 0.0367, "mean_absolute_difference_as_percent_of_the_mean_size": 1.7, "mean_absolute_difference_in_changes_between_members_as_percent_of_their_mean_size": 126.9}, "r²SCAN-D4 against ωB97M-V": {"on_each_member's_sign": {"agree": 3, "disagree": 0}, "on_each_pair's_order": {"agree": 2, "disagree": 0, "too_close_to_tell": 1}, "mean_difference": 0.0867, "mean_absolute_difference_as_percent_of_the_mean_size": 3.1, "mean_absolute_difference_in_changes_between_members_as_percent_of_their_mean_size": 230.8}, "B2GP-PLYP-D3(BJ) against ωB97M-V": {"on_each_member's_sign": {"agree": 3, "disagree": 0}, "on_each_pair's_order": {"agree": 2, "disagree": 0, "too_close_to_tell": 1}, "mean_difference": -0.0733, "mean_absolute_difference_as_percent_of_the_mean_size": 3.2, "mean_absolute_difference_in_changes_between_members_as_percent_of_their_mean_size": 223.1}, "CCSD(T) against ωB97M-V": {"on_each_member's_sign": {"agree": 2, "disagree": 0}, "on_each_pair's_order": {"agree": 0, "disagree": 0, "too_close_to_tell": 1}, "mean_difference": 0.145, "mean_absolute_difference_as_percent_of_the_mean_size": 2.0, "mean_absolute_difference_in_changes_between_members_as_percent_of_their_mean_size": null}}}, {"quantity": "the adiabatic ionisation energy, in eV", "methods_and_checks": ["Single points in PySCF, in a triple-zeta basis with diffuse functions (quadruple zeta for CCSD(T)), on ωB97X-D3(BJ) structures, with a shared spin–orbit shift and, unless the value is vertical, zero-point energy. A member may never have been made. Each ion has the lowest form that any start reached. Other isomers weren't searched for, and may lie lower. The check that follows covers only the members that are marked as within it. On 23 measured adiabatic ionisation energies of transition metals' compounds (small oxides, carbonyls, Cp compounds and three monofluorides), ωB97M-V is off by a mean of 0.22 eV (2.9%), which passes the limit of 5% that was set beforehand, as do its trends."], "members": [{"member": "MoMe", "ωB97M-V": 7.16, "PBE0-D3(BJ)": 7.35, "r²SCAN-D4": 7.55, "B2GP-PLYP-D3(BJ)": 7.25, "CCSD(T)": 7.36}, {"member": "Mo(NtBu)Me", "note": "In the reference determinant of B2GP-PLYP-D3(BJ), Mo(NtBu)Me⁺ is a mixture of spins (⟨S²⟩ is 2.30, against 2.00 for a pure triplet), which makes B2GP-PLYP-D3(BJ) less sure.", "ωB97M-V": 6.38, "PBE0-D3(BJ)": 6.32, "r²SCAN-D4": 6.29, "B2GP-PLYP-D3(BJ)": 6.28, "CCSD(T)": 6.33}, {"member": "Mo(NtBu)2Me", "ωB97M-V": 6.57, "PBE0-D3(BJ)": 6.41, "r²SCAN-D4": 6.39, "B2GP-PLYP-D3(BJ)": 6.09}], "agreement": {"margin": 0.05, "all methods": {"on_each_member's_sign": {"agree": 3, "disagree": 0}, "on_each_pair's_order": {"agree": 2, "disagree": 1}}, "PBE0-D3(BJ) against ωB97M-V": {"on_each_member's_sign": {"agree": 3, "disagree": 0}, "on_each_pair's_order": {"agree": 3, "disagree": 0}, "mean_difference": -0.01, "mean_absolute_difference_as_percent_of_the_mean_size": 2.0, "mean_absolute_difference_in_changes_between_members_as_percent_of_their_mean_size": 44.9}, "r²SCAN-D4 against ωB97M-V": {"on_each_member's_sign": {"agree": 3, "disagree": 0}, "on_each_pair's_order": {"agree": 3, "disagree": 0}, "mean_difference": 0.04, "mean_absolute_difference_as_percent_of_the_mean_size": 3.3, "mean_absolute_difference_in_changes_between_members_as_percent_of_their_mean_size": 73.1}, "B2GP-PLYP-D3(BJ) against ωB97M-V": {"on_each_member's_sign": {"agree": 3, "disagree": 0}, "on_each_pair's_order": {"agree": 2, "disagree": 1}, "mean_difference": -0.163, "mean_absolute_difference_as_percent_of_the_mean_size": 3.3, "mean_absolute_difference_in_changes_between_members_as_percent_of_their_mean_size": 73.1}, "CCSD(T) against ωB97M-V": {"on_each_member's_sign": {"agree": 2, "disagree": 0}, "on_each_pair's_order": {"agree": 1, "disagree": 0}, "mean_difference": 0.075, "mean_absolute_difference_as_percent_of_the_mean_size": 1.8, "mean_absolute_difference_in_changes_between_members_as_percent_of_their_mean_size": 32.1}}}, {"quantity": "the adiabatic electron affinity, in eV", "methods_and_checks": ["Single points in PySCF, in a triple-zeta basis with diffuse functions (quadruple zeta for CCSD(T)), on ωB97X-D3(BJ) structures, with a shared spin–orbit shift and, unless the value is vertical, zero-point energy. A member may never have been made. Each ion has the lowest form that any start reached. Other isomers weren't searched for, and may lie lower. The check that follows covers only the members that are marked as within it. On 36 measured adiabatic electron affinities of transition metals' compounds (mostly oxides and carbonyls, with only two halides), ωB97M-V is off by a mean of 0.20 eV (9.8%), which passes the limit of 12% that was set beforehand, as do its trends."], "members": [{"member": "MoMe", "note": "In the reference determinant of B2GP-PLYP-D3(BJ), MoMe⁻ is a mixture of spins (⟨S²⟩ is 6.60, against 6.00 for a pure quintet), which makes B2GP-PLYP-D3(BJ) less sure.", "ωB97M-V": 0.58, "PBE0-D3(BJ)": 0.36, "r²SCAN-D4": 0.36, "B2GP-PLYP-D3(BJ)": 0.45, "CCSD(T)": 0.63}, {"member": "Mo(NtBu)Me", "note": "In the reference determinant of B2GP-PLYP-D3(BJ), Mo(NtBu)Me⁻ is a mixture of spins (⟨S²⟩ is 2.35, against 2.00 for a pure triplet), which makes B2GP-PLYP-D3(BJ) less sure.", "ωB97M-V": 0.94, "PBE0-D3(BJ)": 0.65, "r²SCAN-D4": 0.6, "B2GP-PLYP-D3(BJ)": 0.86, "CCSD(T)": 0.97}, {"member": "Mo(NtBu)2Me", "note": "The methods disagree on the spin of Mo(NtBu)2Me⁻: the triplet is lower in PBE0-D3(BJ), by up to 0.04 eV. The relaxed Mo(NtBu)2Me⁻ is taken as the singlet in every method.", "ωB97M-V": 1.26, "PBE0-D3(BJ)": 0.99, "r²SCAN-D4": 0.96, "B2GP-PLYP-D3(BJ)": 1.04}], "agreement": {"margin": 0.05, "all methods": {"on_each_member's_sign": {"agree": 3, "disagree": 0}, "on_each_pair's_order": {"agree": 3, "disagree": 0}}, "PBE0-D3(BJ) against ωB97M-V": {"on_each_member's_sign": {"agree": 3, "disagree": 0}, "on_each_pair's_order": {"agree": 3, "disagree": 0}, "mean_difference": -0.26, "mean_absolute_difference_as_percent_of_the_mean_size": 28.1, "mean_absolute_difference_in_changes_between_members_as_percent_of_their_mean_size": 10.3}, "r²SCAN-D4 against ωB97M-V": {"on_each_member's_sign": {"agree": 3, "disagree": 0}, "on_each_pair's_order": {"agree": 3, "disagree": 0}, "mean_difference": -0.287, "mean_absolute_difference_as_percent_of_the_mean_size": 30.9, "mean_absolute_difference_in_changes_between_members_as_percent_of_their_mean_size": 17.6}, "B2GP-PLYP-D3(BJ) against ωB97M-V": {"on_each_member's_sign": {"agree": 3, "disagree": 0}, "on_each_pair's_order": {"agree": 3, "disagree": 0}, "mean_difference": -0.143, "mean_absolute_difference_as_percent_of_the_mean_size": 15.5, "mean_absolute_difference_in_changes_between_members_as_percent_of_their_mean_size": 20.6}, "CCSD(T) against ωB97M-V": {"on_each_member's_sign": {"agree": 2, "disagree": 0}, "on_each_pair's_order": {"agree": 1, "disagree": 0}, "mean_difference": 0.04, "mean_absolute_difference_as_percent_of_the_mean_size": 5.3, "mean_absolute_difference_in_changes_between_members_as_percent_of_their_mean_size": 5.6}}}, {"quantity": "the peak of the total cross section for ionisation by electrons, in Å²", "methods_and_checks": ["The binary-encounter-Bethe (BEB) model, on PySCF's Hartree–Fock orbitals with its threshold moved to DFT's ionisation energy, or on G₀W₀'s levels from ωB97X-D3(BJ). Both have core potentials beyond Ne. On 1 measured peak cross section of a transition metal's compound, BEB on Hartree–Fock's levels is off by 0.30 Å² (2.0%), but that is too few to judge."], "members": [{"member": "MoMe", "BEB on Hartree–Fock's levels": 9.44, "BEB on G₀W₀'s levels": 11.0}, {"member": "Mo(NtBu)Me", "BEB on Hartree–Fock's levels": 20.6, "BEB on G₀W₀'s levels": 24.0}, {"member": "Mo(NtBu)2Me", "BEB on Hartree–Fock's levels": 32.3, "BEB on G₀W₀'s levels": 37.8}], "agreement": {"BEB on G₀W₀'s levels against BEB on Hartree–Fock's levels": {"on_each_member's_sign": {"agree": 3, "disagree": 0}, "on_each_pair's_order": {"agree": 3, "disagree": 0}, "mean_difference": 3.49, "mean_absolute_difference_as_percent_of_the_mean_size": 16.8, "mean_absolute_difference_in_changes_between_members_as_percent_of_their_mean_size": 17.2}}}, {"quantity": "the mean static electronic polarisability, in Å³", "methods_and_checks": ["ωB97M-V without its VV10 term, in PySCF, with all electrons in x2c-TZVPPall and diffuse functions. The polarisability is the electronic part alone, from the dipole in small static fields. The check that follows covers only the members that are marked as within it. On 16 measured polarisabilities (of hydrides, halides, three metallocenes and OsO4), ωB97M-V is off by a mean of 0.31 Å³ (3.6%), which passes the limit of 6% that was set beforehand, as do its trends."], "members": [{"member": "MoMe", "ωB97M-V": 12.1}, {"member": "Mo(NtBu)Me", "ωB97M-V": 19.0}, {"member": "Mo(NtBu)2Me", "ωB97M-V": 27.1}]}]}